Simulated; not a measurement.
{"formula": "YPdPt4", "space_group": "P-6m2", "property": "electric field gradients and quadrupole couplings", "method": {"name": "r²SCAN", "program": "our DFT code", "known_error": "These runs use's own PAW data, which differ from the ground state's."}, "notes": ["The gradients are for atoms at rest. Vzz is the tensor's principal value of largest size. A coupling is the size of eQVzz/h, for the isotope's tabulated quadrupole moment Q (Stone, IAEA, INDC(NDS)-0833, 2021). A site's number counts its element's sites in the structure's order.", "Spin–orbit coupling is left out, which can move the gradients at and beside Pt. In our tests it moved some heavy elements' by next to nothing, and Bi's in Bi₂Se₃ by over half."], "caution": "Some of these results are doubtful; see the notes after them.", "values": {"sites": {"Y": {"Vzz_1e21_V_per_m2": 9.12, "asymmetry": 0.0}, "Pd": {"Vzz_1e21_V_per_m2": -4.97, "asymmetry": 0.0, "isotope": "105Pd", "quadrupole_coupling_size_MHz": 79.3, "highest_NQR_line_MHz": 23.8}, "Pt1": {"Vzz_1e21_V_per_m2": -11.0, "asymmetry": 0.0, "Vzz_axis": "along c"}, "Pt2": {"Vzz_1e21_V_per_m2": -16.2, "asymmetry": 0.93, "Vzz_axis": "at right angles to c"}}}, "structure": {"cell": {"a": 5.293, "c": 4.44}, "sites": [["Y", "1a", 0, 0, 0], ["Pd", "1c", "1/3", "2/3", 0], ["Pt", "1e", "2/3", "1/3", 0], ["Pt", "3k", 0.4996, 0.5004, 0.5]], "relaxed_in": "r²SCAN", "starting_structure": "a guess, made by putting other elements into another crystal's structure, and relaxing or resizing it with learned potentials"}, "ground_state": {"method": "r²SCAN", "program": "our DFT code", "energy_above_hull_meV_per_atom": 40, "magnetic_order": "none"}, "notes_on_the_results": {"notes": ["By Löwdin's projections in our DFT code, Pt1's d orbitals hold 9.00 electrons, and dxy + dx²−y² − (dxz + dyz)/2 − dz² is +0.22, with z along the axis of Vzz; Pt2's d orbitals hold 8.97 electrons, and dxy + dx²−y² − (dxz + dyz)/2 − dz² is +0.18, with z along the axis of Vzz. These counts move charge from anions to cations, so they compare only between sites with like neighbours, and to about 0.03 electron. A positive imbalance makes Vzz more positive, but uneven p orbitals, which aren't counted, often outweigh it.", "The gradient at Pd, Pt1 and Pt2 is what is left of large parts that cancel. In our repeats of gradients over 0.3 × 10²¹ V/m² that passed our other checks, our DFT code's and VASP's sizes differed by over a quarter at 3 of 36 sites of Pd.", "At Y and Pd, a coarser mesh of k-points may change the gradient by up to a quarter, or by 0.04 × 10²¹ V/m² where it is small.", "We haven't compared a gradient at Pt1 and Pt2 with measurement, so the known error doesn't cover it.", "Where the asymmetry is near 1, Vzz's sign and axis say little.", "The remaining notes are on the crystal's structure and ground state.", "The crystal lies 40 meV per atom above another structure of this formula, one from OQMD in space group F-43m."]}, "run_times": {"this_property": ["Our DFT code, r²SCAN single point with electric field gradients (6 atoms, 4,864 k-points): 49 s on 4 vCPUs (Intel Xeon).", "Our DFT code, r²SCAN single point with electric field gradients on a coarser k-mesh as a check (6 atoms, 2,016 k-points): 50 s on 4 vCPUs (Intel Xeon).", "Our DFT code, r²SCAN single point (6 atoms, 1,100 k-points): 36 s on 4 vCPUs (Intel Xeon).", "Together these used 9.0 vCPU-minutes."]}}